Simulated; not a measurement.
{"title": "Sn in place of Si, by its depth in H-covered Si(110)", "sort": "surface segregation", "process": "epitaxy on Si from the vapour, or its doping, pretreatment or contamination", "equation": "Sn (deep) + Si (shallow) → Sn (shallow) + Si (deep)", "surface": "H-covered Si(110): unreconstructed. Each dangling bond bears H.", "series": [{"series": "surface segregation, as the dopant changes (crystal: Si; face: (110); cover: H)", "what_changes": "the dopant", "here": "Sn"}, {"series": "surface segregation, as the face changes (dopant: Sn; crystal: Si; cover: H)", "what_changes": "the face", "here": "(110)"}, {"series": "surface segregation, as the crystal changes (dopant: Sn; face: (110); cover: H)", "what_changes": "the crystal", "here": "Si"}, {"series": "surface segregation, as the cover changes (dopant: Sn; crystal: Si; face: (110))", "what_changes": "the cover", "here": "H"}], "method": {"slab": "The slab has 9 atomic layers, and was built at the bulk's r²SCAN+rVV10 lattice constants. Its lowest layer is held, as is the underside's ending of H. The top's reconstruction and cover were chosen, and weren't tested against others. The dopant was relaxed from the lattice's sites. No other form, such as an interstitial, was searched for. For this record DFT relaxed all but the 24 held atoms of the slab's 132 (SnSi₁₀₇H₂₄), in a periodic cell of 11.53 by 10.87 Å at 90° (1.25 nm²) that is 30 Å high. Any DFT that went into making the slab beforehand, as for its lattice constants, was done in our DFT code, another plane-wave PAW code.", "dft": "Plane-wave PAW DFT in VASP 6.6.1, with a cutoff of 500 eV, a 2×2 mesh of k-points shifted from Γ by 0.5 and 0.5 of a step, Gaussian smearing of 0.02 eV and a dipole correction. The PAW datasets are VASP's H_GW, Si and Sn_d, whose projectors are applied in real space on slabs. Structures were converged on r²SCAN+rVV10's own forces, to 0.03 eV/Å unless a doubt says otherwise, by our optimiser, in which a learned potential only chooses the next point. Each energy is then a single point from a fresh start, with its total moment held at a whole number. Where a closed shell on a slab had orbitals that polarise easily, or a narrow gap, a start with opposed moments was tried too, and a triplet if that won, if the gap was narrow or, in r²SCAN+rVV10, if one atom had filled and empty levels close together. A molecule with a small gap was tried at other total moments. Other methods began from r²SCAN+rVV10's moments, and on a slab kept an open shell's total. The lowest state is given, and that search can miss a lower one. The values in HSE06-D3(BJ), rev-vdW-DF2 and RPBE are such single points on r²SCAN+rVV10's structures, and not those methods' own minima or saddles. RPBE has no dispersion term, so can put a state that dispersion binds, as it does a large adsorbed molecule, far too high. Short launches in RPBE start each run, seed its spins, and print the charges of r²SCAN+rVV10's orbitals, which they then hold still. Their energies and forces, of which VASP can warn, aren't used.", "search": "Each slab was relaxed by DFT from the built lattice, with no search for rebuilt forms, so a lower form may exist."}, "known_errors": ["This sort of step missed our check against measurements. Against 6 measured segregation enthalpies on Si(001) and Ge(001), r²SCAN+rVV10 was off by 0.29 eV on average (53% of their mean size), and too low in 4. On the same structures the error was 0.30 eV (53%) in HSE06-D3(BJ), 0.26 eV (47%) in rev-vdW-DF2, 0.28 eV (51%) in RPBE. Of 9 differences over 0.3 eV between those cases, r²SCAN+rVV10 had the right sign in 8, and was off by 0.39 eV (72%) on average. The references are all one laboratory's, from growth that may not have reached equilibrium, and no compound was checked. These checks, and any counts of repeated searches, are from calculations in our DFT code, another code. On our DFT code's structures for 81 cases, VASP's barriers and energies differed from that code's by a mean 0.016 eV in r²SCAN+rVV10 (1.4% of their mean size), by 0.009 eV or less in HSE06-D3(BJ) and RPBE (under 1%), and by 0.031 eV in rev-vdW-DF2 (3%). In the 38 quickest of 64 cases that were repeated whole, r²SCAN+rVV10's values differed by a median 0.013 eV (1%). But three of those searches ended with another path or site, and had values up to fourfold, or 1.5 eV, apart.", "In our DFT code, a finer k-mesh moved barriers and reaction energies by under 0.01 eV on average (under 1%), and by 0.17 eV at most.", "Segregation energies can depend more on the k-mesh than that average, where the dopant gives a carrier. A dopant can also give its carrier to the surface's own states, and its energy then needn't have levelled off by the deep reference's layer. Those tests were in our DFT code.", "Energies are electronic ones, extrapolated to no smearing, with no zero-point, thermal or entropy terms and no spin–orbit coupling. They hold for this slab and coverage, and the slab's size wasn't varied for this case."], "values": [{"quantity": "segregation energy to the top atomic layer", "definition": "The neutral slab's energy with the Sn atom there, less that with it in the sixth atomic layer, so it's negative where the shallower site is favoured. There is one Sn atom to 125 Å² of the face, so neither state is the dilute bulk's. In a covered site the Sn atom starts bonded to that site's H.", "eV": {"r²SCAN+rVV10": 0.05, "HSE06-D3(BJ)": 0.09, "rev-vdW-DF2": 0.02, "RPBE": 0.04}, "agreement": "The slab's 3 methods with dispersion agree on the sign, and span 0.07 eV. RPBE, without dispersion, has the same sign as r²SCAN+rVV10."}, {"quantity": "segregation energy to the second atomic layer", "definition": "As for the value before, at this site.", "eV": {"r²SCAN+rVV10": -0.1, "HSE06-D3(BJ)": -0.08, "rev-vdW-DF2": -0.11, "RPBE": -0.1}, "agreement": "The slab's 3 methods with dispersion agree on the sign, and span 0.03 eV. RPBE, without dispersion, has the same sign as r²SCAN+rVV10."}, {"quantity": "segregation energy to the third atomic layer", "definition": "As for the value before, at this site.", "eV": {"r²SCAN+rVV10": -0.03, "HSE06-D3(BJ)": -0.02, "rev-vdW-DF2": -0.02, "RPBE": -0.02}, "agreement": "The slab's 3 methods with dispersion agree on the sign, and span 0.01 eV."}, {"quantity": "segregation energy to the fourth atomic layer", "definition": "As for the value before, at this site.", "eV": {"r²SCAN+rVV10": -0.01, "HSE06-D3(BJ)": -0.02, "rev-vdW-DF2": -0.01, "RPBE": -0.01}, "agreement": "The slab's 3 methods with dispersion agree on the sign, and span 0.01 eV."}], "notes": ["HSE06-D3(BJ)'s exact exchange is on VASP's coarser grid (PRECFOCK = Fast). "], "states": {"about": "All of these are r²SCAN+rVV10's, unless a key names another method. An atom's number is its place in the cell, and a bonded neighbour is any atom within about 1.3 times the sum of the covalent radii, which at a saddle can be a mere contact. A slab's gap and edges are those of the whole thin slab at its k-points, surface states and underside included, so they aren't the material's own. Those points omit Γ, so they can overstate even the slab's gap, and serve only to compare states. The dipole is the whole cell's, and is positive where its positive end is on top. Bader's charges are left out where their basins were doubtful, and on a slab with covalent bonds between like atoms, where their signs can mislead. Hirshfeld's are on another scale, and are usually several times smaller. ", "each": [{"state": "Sn in the top atomic layer", "formula": "SnSi₁₀₇H₂₄", "forms_relaxed_by_dft": 1, "bonded_neighbours_Å": {"Sn5": "H131 1.72, Si2 2.54, Si3 2.54, Si17 2.58"}, "hirshfeld_charges_e": {"Sn5": 0.16}, "gap_eV": {"r²SCAN+rVV10": 1.5, "HSE06-D3(BJ)": 1.91}, "band_edges_from_the_vacuum_eV": {"r²SCAN+rVV10": {"highest_filled": -5.03, "lowest_empty": -3.53}, "HSE06-D3(BJ)": {"highest_filled": -5.26, "lowest_empty": -3.35}}, "dipole_e_Å": 0.0, "positions_Å": "Si2 3.70 1.24 22.62; Si3 7.83 1.25 22.62; Sn5 5.77 2.71 22.79; Si17 5.77 4.12 20.63; H131 5.77 3.72 24.18"}, {"state": "Sn in the second atomic layer", "formula": "SnSi₁₀₇H₂₄", "forms_relaxed_by_dft": 1, "bonded_neighbours_Å": {"Sn17": "Si21 2.54, Si20 2.54, Si29 2.56, Si5 2.57"}, "hirshfeld_charges_e": {"Sn17": 0.09}, "gap_eV": {"r²SCAN+rVV10": 1.5, "HSE06-D3(BJ)": 1.91}, "band_edges_from_the_vacuum_eV": {"r²SCAN+rVV10": {"highest_filled": -5.0, "lowest_empty": -3.5}, "HSE06-D3(BJ)": {"highest_filled": -5.23, "lowest_empty": -3.32}}, "dipole_e_Å": 0.02, "positions_Å": "Si5 5.77 2.48 22.85; Sn17 5.77 4.03 20.80; Si20 3.73 5.54 20.69; Si21 7.81 5.54 20.69; Si29 5.77 2.64 18.66"}, {"state": "Sn in the third atomic layer", "formula": "SnSi₁₀₇H₂₄", "forms_relaxed_by_dft": 1, "bonded_neighbours_Å": {"Sn29": "Si26 2.53, Si27 2.53, Si41 2.54, Si17 2.54"}, "hirshfeld_charges_e": {"Sn29": 0.08}, "gap_eV": {"r²SCAN+rVV10": 1.48, "HSE06-D3(BJ)": 1.88}, "band_edges_from_the_vacuum_eV": {"r²SCAN+rVV10": {"highest_filled": -5.0, "lowest_empty": -3.52}, "HSE06-D3(BJ)": {"highest_filled": -5.23, "lowest_empty": -3.35}}, "dipole_e_Å": 0.0, "positions_Å": "Si17 5.77 4.18 20.87; Si26 3.71 1.25 18.75; Si27 7.82 1.25 18.75; Sn29 5.76 2.72 18.78; Si41 5.77 4.17 16.70"}, {"state": "Sn in the fourth atomic layer", "formula": "SnSi₁₀₇H₂₄", "forms_relaxed_by_dft": 1, "bonded_neighbours_Å": {"Sn41": "Si44 2.53, Si45 2.53, Si53 2.53, Si29 2.53"}, "hirshfeld_charges_e": {"Sn41": 0.08}, "gap_eV": {"r²SCAN+rVV10": 1.48, "HSE06-D3(BJ)": 1.89}, "band_edges_from_the_vacuum_eV": {"r²SCAN+rVV10": {"highest_filled": -4.99, "lowest_empty": -3.51}, "HSE06-D3(BJ)": {"highest_filled": -5.22, "lowest_empty": -3.33}}, "dipole_e_Å": 0.0, "positions_Å": "Si29 5.77 2.62 18.91; Sn41 5.77 4.07 16.84; Si44 3.71 5.54 16.83; Si45 7.82 5.54 16.83; Si53 5.77 2.62 14.76"}, {"state": "Sn in the sixth atomic layer", "formula": "SnSi₁₀₇H₂₄", "forms_relaxed_by_dft": 1, "bonded_neighbours_Å": {"Sn65": "Si68 2.52, Si69 2.53, Si77 2.53, Si53 2.53"}, "hirshfeld_charges_e": {"Sn65": 0.08}, "gap_eV": {"r²SCAN+rVV10": 1.48, "HSE06-D3(BJ)": 1.89}, "band_edges_from_the_vacuum_eV": {"r²SCAN+rVV10": {"highest_filled": -4.99, "lowest_empty": -3.51}, "HSE06-D3(BJ)": {"highest_filled": -5.22, "lowest_empty": -3.33}}, "dipole_e_Å": 0.0, "positions_Å": "Si53 5.77 2.62 15.07; Sn65 5.77 4.07 13.00; Si68 3.71 5.54 12.99; Si69 7.82 5.54 12.99; Si77 5.77 2.62 10.93"}]}, "run_times": ["r²SCAN+rVV10 relaxation in VASP, with the learned potential PET-MAD choosing the steps, 5 runs (132 atoms): 743 to 10,590 s each on 32 vCPUs (AMD EPYC, Intel Xeon).", "r²SCAN+rVV10 single point in VASP, after a rough start in RPBE, 5 runs (132 atoms): 333 to 562 s each on 32 vCPUs (AMD EPYC, Intel Xeon).", "rev-vdW-DF2 single point in VASP, after a rough start in RPBE, 5 runs (132 atoms): 260 to 382 s each on 32 vCPUs (AMD EPYC).", "RPBE single point in VASP, after a rough start in RPBE, 5 runs (132 atoms): 182 to 222 s each on 32 vCPUs (AMD EPYC, Intel Xeon).", "HSE06-D3(BJ) single point in VASP, after a rough start in RPBE, 5 runs (132 atoms): 1,499 to 3,386 s each on 32 vCPUs (AMD EPYC, Intel Xeon)."]}